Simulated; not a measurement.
{"formula": "Ca2InAlS5", "space_group": "Cmc2_1", "property": "Raman spectrum", "method": {"name": "harmonic modes at Γ, from force constants, Born charges and Raman tensors by perturbation theory in r²SCAN, with Placzek's formula for a powder's areas at 532 nm and 300 K, off resonance", "program": "The DFT code, with our own scripts for the modes, their symmetries and their areas", "known_error": "In our tests on 40 insulators, half of 110 measured Raman lines were met within 1.4%, and nine in ten within 7%; the line of largest area was the one that is measured strongest in 8 of 10 crystals (whose spectra we took from memory), and no efficiency was set against a measured one."}, "notes": ["Strongest means of largest area. Widths aren't calculated, and a narrow line may stand taller.", "Only a few kinds of bond are examined in naming a mode's motion, so it may also stretch others.", "Polar modes are given at their transverse frequencies, with only the Raman area that is scattered within about 15 cm⁻¹ of those. Their longitudinal and oblique waves scatter at other frequencies, and are left out of the lines, the total and the shares.", "Stability away from Γ wasn't calculated.", "The remaining notes are on the crystal's structure and ground state.", "The gap in r²SCAN is typically 20 to 30% too narrow, by our tests."], "caution": "Some of these results are doubtful; see the notes after them.", "values": {"lines_allowed_by_symmetry": 51, "strongest_line_cm-1": 304, "strongest_line_percent_of_area": 27, "strongest_line_efficiency_1e-9_per_cm_per_sr": 590, "total_efficiency_1e-9_per_cm_per_sr": 2200, "lines": [{"frequency_cm-1": 51, "symmetry": "A1", "area_percent_of_strongest": 10, "kinetic_energy_and_motion": "In 44%, S 35%"}, {"frequency_cm-1": 59, "symmetry": "A2", "area_percent_of_strongest": 8, "kinetic_energy_and_motion": "In 56%, S 33%"}, {"frequency_cm-1": 76, "symmetry": "B2", "area_percent_of_strongest": 1, "kinetic_energy_and_motion": "In 66%, S 22%"}, {"frequency_cm-1": 79, "symmetry": "B1", "area_percent_of_strongest": 1, "kinetic_energy_and_motion": "In 37%, S 33%, Ca 30%"}, {"frequency_cm-1": 82, "symmetry": "A1", "area_percent_of_strongest": 8, "kinetic_energy_and_motion": "Ca 42%, S 27%, In 23%"}, {"frequency_cm-1": 85, "symmetry": "B2", "area_percent_of_strongest": "<1", "kinetic_energy_and_motion": "Ca 74%, S 23%"}, {"frequency_cm-1": 91, "symmetry": "A1", "area_percent_of_strongest": 8, "kinetic_energy_and_motion": "Ca 52%, S 35%"}, {"frequency_cm-1": 92, "symmetry": "A2", "area_percent_of_strongest": 7, "kinetic_energy_and_motion": "Ca 48%, S 32%, In 21%"}, {"frequency_cm-1": 102, "symmetry": "A2", "area_percent_of_strongest": "<1", "kinetic_energy_and_motion": "S 44%, Ca 44%"}, {"frequency_cm-1": 107, "symmetry": "A1", "area_percent_of_strongest": 2, "kinetic_energy_and_motion": "S 54%, Ca 30%"}, {"frequency_cm-1": 118, "symmetry": "B2", "area_percent_of_strongest": "<1", "kinetic_energy_and_motion": "In 40%, S 33%, Al 17%"}, {"frequency_cm-1": 121, "symmetry": "B1", "area_percent_of_strongest": "<1", "kinetic_energy_and_motion": "S 50%, Al 29%"}, {"frequency_cm-1": 122, "symmetry": "A2", "area_percent_of_strongest": "<1", "kinetic_energy_and_motion": "S 59%, Ca 29%"}, {"frequency_cm-1": 122, "symmetry": "B2", "area_percent_of_strongest": 2, "kinetic_energy_and_motion": "S 58%, Ca 34%"}, {"frequency_cm-1": 128, "symmetry": "A1", "area_percent_of_strongest": 3, "kinetic_energy_and_motion": "S 50%, In 31%"}, {"frequency_cm-1": 138, "symmetry": "B1", "area_percent_of_strongest": "<1", "kinetic_energy_and_motion": "Ca 96%"}, {"frequency_cm-1": 139, "symmetry": "B2", "area_percent_of_strongest": "<1", "kinetic_energy_and_motion": "S 47%, Ca 22%, Al 17%"}, {"frequency_cm-1": 145, "symmetry": "B2", "area_percent_of_strongest": "<1", "kinetic_energy_and_motion": "Ca 79%"}, {"frequency_cm-1": 148, "symmetry": "A2", "area_percent_of_strongest": 5, "kinetic_energy_and_motion": "S 60%, Al 24%"}, {"frequency_cm-1": 153, "symmetry": "B1", "area_percent_of_strongest": 1, "kinetic_energy_and_motion": "S 83%"}, {"frequency_cm-1": 156, "symmetry": "A1", "area_percent_of_strongest": 9, "kinetic_energy_and_motion": "Ca 66%, S 24%"}, {"frequency_cm-1": 177, "symmetry": "A1", "area_percent_of_strongest": 4, "kinetic_energy_and_motion": "Ca 53%, S 40%"}, {"frequency_cm-1": 185, "symmetry": "B2", "area_percent_of_strongest": 7, "kinetic_energy_and_motion": "S 69%, Ca 20%"}, {"frequency_cm-1": 186, "symmetry": "B1", "area_percent_of_strongest": 6, "kinetic_energy_and_motion": "S 91%"}, {"frequency_cm-1": 189, "symmetry": "A1", "area_percent_of_strongest": 23, "kinetic_energy_and_motion": "S 58%, Ca 32%"}, {"frequency_cm-1": 191, "symmetry": "B2", "area_percent_of_strongest": 9, "kinetic_energy_and_motion": "S 56%, Ca 42%"}, {"frequency_cm-1": 193, "symmetry": "A2", "area_percent_of_strongest": "<1", "kinetic_energy_and_motion": "S 72%, Ca 24%"}, {"frequency_cm-1": 205, "symmetry": "A2", "area_percent_of_strongest": 4, "kinetic_energy_and_motion": "S 69%, Ca 27%"}, {"frequency_cm-1": 206, "symmetry": "B2", "area_percent_of_strongest": "<1", "kinetic_energy_and_motion": "S 65%, Ca 21%"}, {"frequency_cm-1": 212, "symmetry": "A1", "area_percent_of_strongest": 1, "kinetic_energy_and_motion": "S 55%, In 24%, Ca 20%"}, {"frequency_cm-1": 213, "symmetry": "B1", "area_percent_of_strongest": "<1", "kinetic_energy_and_motion": "S 66%, Ca 30%"}, {"frequency_cm-1": 218, "symmetry": "B1", "area_percent_of_strongest": "<1", "kinetic_energy_and_motion": "S 85%"}, {"frequency_cm-1": 220, "symmetry": "A1", "area_percent_of_strongest": 2, "kinetic_energy_and_motion": "S 59%, Ca 31%"}, {"frequency_cm-1": 229, "symmetry": "A2", "area_percent_of_strongest": "<1", "kinetic_energy_and_motion": "S 84%"}, {"frequency_cm-1": 232, "symmetry": "A1", "area_percent_of_strongest": 2, "kinetic_energy_and_motion": "S 78%"}, {"frequency_cm-1": 234, "symmetry": "B2", "area_percent_of_strongest": "<1", "kinetic_energy_and_motion": "S 76%"}, {"frequency_cm-1": 244, "symmetry": "B2", "area_percent_of_strongest": "<1", "kinetic_energy_and_motion": "S 74%, Ca 19%"}, {"frequency_cm-1": 267, "symmetry": "A1", "area_percent_of_strongest": 10, "kinetic_energy_and_motion": "S 85%"}, {"frequency_cm-1": 272, "symmetry": "B2", "area_percent_of_strongest": 7, "kinetic_energy_and_motion": "S 75%"}, {"frequency_cm-1": 274, "symmetry": "A1", "area_percent_of_strongest": 30, "kinetic_energy_and_motion": "S 91%"}, {"frequency_cm-1": 299, "symmetry": "B2", "area_percent_of_strongest": 11, "kinetic_energy_and_motion": "S 92%"}, {"frequency_cm-1": 302, "symmetry": "B2", "area_percent_of_strongest": 9, "kinetic_energy_and_motion": "S 78%"}, {"frequency_cm-1": 304, "symmetry": "A1", "area_percent_of_strongest": 100, "kinetic_energy_and_motion": "S 95%"}, {"frequency_cm-1": 333, "symmetry": "B2", "area_percent_of_strongest": "<1", "kinetic_energy_and_motion": "S 95%"}, {"frequency_cm-1": 340, "symmetry": "A1", "area_percent_of_strongest": 61, "kinetic_energy_and_motion": "S 95%"}, {"frequency_cm-1": 404, "symmetry": "A2", "area_percent_of_strongest": 1, "kinetic_energy_and_motion": "Al 52%, S 48%; stretches Al–S"}, {"frequency_cm-1": 405, "symmetry": "B1", "area_percent_of_strongest": "<1", "kinetic_energy_and_motion": "Al 52%, S 48%; stretches Al–S"}, {"frequency_cm-1": 426, "symmetry": "B2", "area_percent_of_strongest": 4, "kinetic_energy_and_motion": "Al 54%, S 44%; stretches Al–S"}, {"frequency_cm-1": 430, "symmetry": "A1", "area_percent_of_strongest": 11, "kinetic_energy_and_motion": "Al 55%, S 44%; stretches Al–S"}, {"frequency_cm-1": 498, "symmetry": "A1", "area_percent_of_strongest": "<1", "kinetic_energy_and_motion": "Al 66%, S 34%; stretches Al–S"}, {"frequency_cm-1": 522, "symmetry": "B2", "area_percent_of_strongest": "<1", "kinetic_energy_and_motion": "Al 63%, S 36%; stretches Al–S"}], "optical_modes_by_where_symmetry_allows_them": {"Raman": "9A2", "Raman and infrared": "17A1 + 8B1 + 17B2"}, "mean_electronic_permittivity": 5.51}, "structure": {"cell": {"a": 3.785, "b": 17.015, "c": 12.076}, "sites": [["Ca", "4a", 0, 0.106, 0], ["Ca", "4a", 0, 0.1275, 0.3491], ["In", "4a", 0, 0.2147, 0.634], ["Al", "4a", 0, 0.4409, 0.2347], ["S", "4a", 0, 0.045, 0.6301], ["S", "4a", 0, 0.2824, 0.987], ["S", "4a", 0, 0.3127, 0.284], ["S", "4a", 0, 0.3609, 0.6675], ["S", "4a", 0, 0.4981, 0.8955]], "relaxed_in": "r²SCAN", "starting_structure": "a calculated one from the Alexandria database"}, "ground_state": {"method": "r²SCAN", "program": "dft", "energy_above_hull_meV_per_atom": 37, "magnetic_order": "none"}, "notes_on_the_results": {"notes": ["In the vibration at 304 cm⁻¹, with the largest move of an atom taken as 0.1 Å, the first-order changes of length include −0.01 to +0.02 Å for Al–S (2.20 to 2.29 Å long, and changing most at 2.26), +0.02 to +0.11 Å for In–S (2.52 to 2.89 Å long, and changing most at 2.52) and −0.05 to +0.02 Å for Ca–S (2.83 to 3.25 Å long, and changing most at 2.95).", "For the three strongest lines, the sites with at least 15% of the kinetic energy are: S4 (52%) and S2 (23%) in the A1 line at 304 cm⁻¹; S1 (47%), S5 (26%) and S3 (22%) in the A1 line at 340 cm⁻¹; S3 (31%), S5 (25%) and S4 (20%) in the A1 line at 274 cm⁻¹. An element's sites are numbered in the structure's order.", "With a least direct gap of only 2.66 eV in r²SCAN, the Raman strengths are rough, and in our test a gap of 1.2 eV gave ZnO the wrong strongest line. They grow fast as a gap narrows, so any error in the gap shows in them, and a laser of 2.33 eV that is near the real gap, or above it, gives other strengths, by resonance."]}, "run_times": {"this_property": ["r²SCAN DFPT Γ-point phonons, permittivity and Born charges with their ground state (18 atoms, 81 k-points, further k-points of its own for the field's response): 80 s on 16 vCPUs (AMD EPYC).", "r²SCAN DFPT Raman tensors and χ⁽²⁾ with their ground state (18 atoms, 24 k-points, 162-point k-mesh for the density and further k-points of its own for the field's response): 8.6 min on 16 vCPUs (Intel Xeon).", "Together these used 2.6 vCPU-hours."]}}